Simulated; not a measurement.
{"formula": "Ba2AuGa3", "space_group": "Fmmm", "property": "relaxed structure and formation energy", "method": {"name": "r²SCAN", "program": "dft", "known_error": "On alloys and other crystals with few anions or none in our tests, it missed measured formation enthalpies by 0.05 eV per atom and volumes by 1.5% on average. Its competing phases and elements may have used any of our builds. Put on one zero, their energies agreed within 0.13 meV per atom in nine of ten, but about one magnetic run in fifty ended in another state."}, "notes": ["A learned potential took the relaxation's first steps, and DFT finished it. No distortion of lower symmetry was looked for, except any that an order of spins or orbitals brings, so the crystal may be unstable against one.", "The values with spin–orbit coupling rest on a further run, with no atom moved. All the others leave it out.", "The hull is built from a list of measured and predicted phases of these elements, in the same method. Most of those were relaxed by a learned potential and then loosely by DFT, which in a few left the potential's cell as it was.", "In our tests the cohesive energies of 22 transition metals missed by 0.4 eV per atom on average, and a compound carries its elements' errors in proportion.", "The states at the Fermi level are averaged over about 0.1 eV.", "A label such as Ba1 counts that element's sites, in the structure's order.", "The formation energy is relative to bcc Ba, fcc Au and α-Ga.", "Our list of phases has no other structure of this formula, so none was compared."], "values": {"formation_energy_eV_per_atom": -0.611, "energy_above_hull_meV_per_atom": 47, "cohesive_energy_eV_per_atom": 3.28, "band_gap_eV": 0.0, "states_at_fermi_level_per_eV_per_atom": 0.57, "unenhanced_sommerfeld_coefficient_mJ_per_K2_per_mol_of_atoms": 1.35, "density_g_per_cm3": 6.57, "volume_Å3_per_atom": 28.69, "magnetic_order": "none", "formation_energy_with_spin_orbit_eV_per_atom": -0.617, "band_gap_with_spin_orbit_eV": 0.0, "states_at_fermi_level_with_spin_orbit_per_eV_per_atom": 0.53, "dimensions_of_bonding": 3, "is_polar": false, "nearest_neighbours_Å": {"Ga–Ga": 2.5, "Au–Ga": 2.64, "Ba–Au": 3.46}, "neighbours": {"Ba1": "4 Au at 3.57 Å and 8 Ga (4 at 3.59 and 4 at 3.60 Å)", "Ba2": "2 Au at 3.46 Å and 10 Ga (4 at 3.51, 4 at 3.64 and 2 at 3.66 Å)", "Au": "3 Ga (1 at 2.64 and 2 at 2.70 Å) and 6 Ba (2 at 3.46 and 4 at 3.57 Å)", "Ga1": "2 Ga at 2.50 Å, 1 Au at 2.64 Å and 6 Ba (4 at 3.60 and 2 at 3.66 Å)", "Ga2": "2 Ga at 2.50 and 2.54 Å, 1 Au at 2.70 Å and 6 Ba (2 at 3.51, 2 at 3.59 and 2 at 3.64 Å)"}, "lowest_mixture_of_other_formulas": [{"formula": "BaGa2", "space_group": "P6/mmm", "share_of_atoms": 0.5, "formation_energy_eV_per_atom": -0.577, "structure_is_from": "the Materials Project"}, {"formula": "BaAuGa", "space_group": "P2_13", "share_of_atoms": 0.5, "formation_energy_eV_per_atom": -0.738, "structure_is_from": "OQMD"}], "energy_above_that_mixture_meV_per_atom": 47}, "structure": {"cell": {"a": 8.996, "b": 9.836, "c": 15.562}, "sites": [["Ba", "8f", 0.25, 0.25, 0.25], ["Ba", "8h", 0, 0.2314, 0], ["Au", "8i", 0, 0, 0.1675], ["Ga", "8i", 0, 0, 0.3373], ["Ga", "16n", 0.2395, 0, 0.4183]], "relaxed_in": "r²SCAN", "before_relaxation": {"source": "a calculated one from the Alexandria database", "space_group": "Fmmm", "cell": {"a": 9.091, "b": 9.858, "c": 15.802}, "sites": [["Ba", "8f", 0.25, 0.25, 0.25], ["Ba", "8h", 0, 0.2331, 0], ["Au", "8i", 0, 0, 0.1677], ["Ga", "8i", 0, 0, 0.3369], ["Ga", "16n", 0.2409, 0, 0.4182]]}}, "notes_on_the_results": {"notes": ["No lower state came from starting with parallel or opposed spins."]}, "run_times": {"relaxation_and_ground_state": ["The learned potential PET-MAD, first guess at the structure, which DFT may not use (12 atoms): 13 s on 4 vCPUs (AMD EPYC).", "r²SCAN single point, 7 runs (12 atoms): from 10 s (96 k-points, light settings) to 44 s (96 k-points, spin-polarised, light settings) on 4 vCPUs (AMD EPYC), summing to 3.1 min.", "r²SCAN single point, 3 runs (12 atoms): from 10 s to 20 s (both of those: 96 k-points, spin-polarised, light settings) on 16 vCPUs (AMD EPYC), summing to 47 s.", "r²SCAN relaxation (12 atoms, 128 k-points, 4 steps): 8 s on 16 vCPUs (AMD EPYC).", "r²SCAN single point with band energies (12 atoms, 147 k-points, bands at 110 k-points): 9 s on 16 vCPUs (AMD EPYC).", "r²SCAN single point with density of states (12 atoms, 75 k-points, 600-point k-mesh for the density of states): 15 s on 16 vCPUs (AMD EPYC).", "r²SCAN+SOC single point with density of states (12 atoms, 75 k-points, 600-point k-mesh for the density of states): 51 s on 16 vCPUs (AMD EPYC).", "Together these used 48 vCPU-minutes."]}}